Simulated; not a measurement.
{"formula": "Cu4Au3Ga2", "space_group": "C2/m", "property": "orbital make-up of the electronic states", "method": {"name": "r²SCAN, with Löwdin's projections of the states", "program": "our DFT code", "known_error": "In our tests on 61 crystals, our DFT code and VASP agreed within 0.05 eV on a centre and 1 point on a share nine times in ten, but another choice of orbitals often changes a share by 10 to 60% of itself, and typically moves a centre by 0.1 eV, or by 0.3 for an early metal's d and 0.7 for a metal's p."}, "notes": ["Our DFT code projects the states on free atoms' orbitals, made orthogonal by Löwdin's method, and our own script averages over energy, so counts and shares are approximate.", "A shell's centre is the mean energy of the middle 80% of its filled states, over all its element's atoms, and its marks are the means around their 10% and 90% points. Its count includes its share of the bonds, so a formally empty shell has one too.", "Energies are from the Fermi level, and states are counted down to −12 eV, or −17 for Ga 4s and Ga 4p. A shell may have gaps between its marks, so its centre is a mean and needn't be a level. Weight in a distant band can pull a mark far out, and the centre too.", "Densities of states are of both spins, and are converged to about 5%, except beside narrow peaks and in dips. Those at the Fermi level are averaged over about 0.1 eV, so beside a steep edge they take in its tail.", "The rest of the states lies in shells that aren't named, such as most elements' outer s, or in no orbital, as between the atoms. Most metals' empty p shells aren't projected on, so their neighbours' counts and shares take in part of that weight.", "These states are calculated without spin–orbit coupling, which would split Au 5d."], "structure": {"cell": {"a": 11.646, "b": 3.61, "c": 6.598, "beta": 110.27}, "sites": [["Cu", "4i", 0.108, 0, 0.6895], ["Cu", "4i", 0.3291, 0, 0.007], ["Au", "2a", 0, 0, 0], ["Au", "4i", 0.4224, 0, 0.6338], ["Ga", "4i", 0.2289, 0, 0.2883]], "relaxed_in": "r²SCAN", "starting_structure": "a calculated one from the Alexandria database"}, "values": {"filled_shells": {"Cu 3d": {"electrons_per_atom": 9.8, "centre_eV": -3.07, "lower_mark_eV": -4.6, "upper_mark_eV": -2.1}, "Au 5d": {"electrons_per_atom": 9.7, "centre_eV": -5.14, "lower_mark_eV": -6.7, "upper_mark_eV": -2.9}, "Ga 4s": {"electrons_per_atom": 1.4, "centre_eV": -7.01, "lower_mark_eV": -10.1, "upper_mark_eV": -1.2}, "Ga 4p": {"electrons_per_atom": 2.6, "centre_eV": -4.3, "lower_mark_eV": -8.1, "upper_mark_eV": -0.7}}, "states_at_the_fermi_level_per_eV_per_atom": 0.26, "mean_states_per_eV_per_atom_in_ranges_from_the_fermi_level": {"−1.5 to 0 eV": 0.32, "−0.3 to 0 eV": 0.27, "0 to 0.3 eV": 0.26, "0 to 1.5 eV": 0.25}, "shares_at_the_fermi_level_percent": {"Ga 4p": 31, "Cu 3d": 15, "Au 5d": 10, "Ga 4s": 8, "the rest": 35}, "states_at_the_fermi_level_per_eV_per_atom_of_its_element": {"Cu 3d": 0.089, "Au 5d": 0.082, "Ga 4s": 0.095, "Ga 4p": 0.37}}, "ground_state": {"method": "r²SCAN", "program": "our DFT code", "energy_above_hull_meV_per_atom": 39, "magnetic_order": "none"}, "notes_on_the_results": {"notes": ["Within 1.5 eV of the Fermi level the density of states, per eV and atom and averaged over about 0.1 eV, is highest (0.40) at the lower end of that range. Within 1.5 eV of the Fermi level it is lowest (0.23) at +0.70 eV."]}, "run_times": {"this_property": ["Our DFT code, r²SCAN single point with density of states (9 atoms, 600 k-points, 3,971-point k-mesh for the density of states): 55 s on 16 vCPUs (AMD EPYC)."]}}